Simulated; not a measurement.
{"formula": "ScHfIn2", "space_group": "Cmmm", "property": "plasma frequency and Fermi velocity", "method": {"name": "r²SCAN", "program": "The DFT code and BoltzTraP2 26.3.1", "known_error": "In our tests on 28 metals, its plasma frequencies missed the measured ones by 13% in the median and were mostly too high, most of all in the magnets Fe and FeSn, at 1.7 and 2.6 times the measured."}, "notes": ["BoltzTraP2 interpolated the bands from 1368 irreducible k-points. The sums over the Fermi surface are at 300 K, without spin–orbit coupling. The plasma frequency is Drude's, unscreened. All electrons are taken to have one mean free path λ, which isn't calculated. Correlations that make electrons heavier are left out.", "These are the figures of the magnetic order that is given, and can change much with that order.", "The remaining notes are on the crystal's structure and ground state.", "r²SCAN can give a metal moments that are too large, or that the real one lacks, and can choose the wrong order."], "values": {"plasma_frequency_eV": 4.1, "rms_fermi_velocity_1e5_m_per_s": 5.3, "resistivity_times_mean_free_path_1e-16_ohm_m2": 16.3, "lowest_plasma_frequency_eV": 3.41, "highest_plasma_frequency_eV": 4.72, "resistivity_times_mean_free_path_along_best_axis_1e-16_ohm_m2": 12.4, "resistivity_times_mean_free_path_along_worst_axis_1e-16_ohm_m2": 22.2}, "structure": {"cell": {"a": 6.336, "b": 8.808, "c": 3.116}, "sites": [["Sc", "2a", 0, 0, 0], ["Hf", "2b", 0.5, 0, 0], ["In", "4f", 0.25, 0.25, 0.5]], "relaxed_in": "r²SCAN", "starting_structure": "a calculated one from the Alexandria database"}, "ground_state": {"method": "r²SCAN", "program": "dft", "energy_above_hull_meV_per_atom": 21, "magnetic_order": "antiferromagnetic"}, "notes_on_the_results": {"notes": ["The plasma frequency is 4.72 eV along c, 4.05 along a and 3.41 along b, with a root mean square of 4.10. On their own k-mesh, these sums have 0.50 states per eV and atom at the Fermi level.", "The resistivity times λ is 12.4 × 10⁻¹⁶ Ω m² along c, 17.3 along a and 22.2 along b, with a harmonic mean of 16.3."]}, "run_times": {"this_property": ["r²SCAN single point with band energies, 7 runs (8 atoms, 1,224 k-points, spin-polarised): from 19 s (bands at 90 k-points) to 85 s (bands at 320 k-points) on 16 vCPUs, summing to 5.1 min.", "BoltzTraP2, band interpolation and Boltzmann transport, 4 runs (8 atoms, 10 bands): from 8 s (90 irreducible k-points) to 15 s (1,368 irreducible k-points) on 4 vCPUs (Intel Xeon), summing to 44 s.", "Together these used 85 vCPU-minutes."]}}